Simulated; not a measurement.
{"formula": "RbK2Np3S8", "space_group": "Cm", "property": "effective masses", "method": {"name": "r²SCAN+rVV10 without spin–orbit coupling or phonons, as the bare bands' conductivity masses, averaged over each edge's carriers at 300 K", "program": "The DFT code and BoltzTraP2 26.3.1"}, "notes": ["A carrier's mass is the harmonic mean over directions.", "The distance to the next band is the least at one k-point, among the states within 0.1 eV of the edge.", "A density-of-states mass is that of one band with both spins which would hold as many carriers.", "The moments are held in their order, which a real crystal may have lost at 300 K. Another order, even of nearly the same energy, can halve or double a heavy mass.", "Values are capped at 50 mₑ. A heavier mass is only rough, and the interpolation's noise can make it far too light.", "In reality an actinide's 5f bands are much changed by spin–orbit coupling and by correlation, which are left out, so the figures for any edge that is made of them are only a rough guide.", "Coordinates of k are in the reciprocal axes of the conventional cell.", "The remaining notes are on the crystal's structure and ground state.", "A partly filled 5f shell has several states in r²SCAN, and a calculation can end in one that is up to 0.1 eV per atom above the lowest, with another gap and another ranking of the magnetic orders. An order of the 5f electrons can distort a crystal far more here than it really does: in our tests it strained a cubic one by 3.5%.", "The ground state's moments on neptunium are the spins alone, without the orbital moments that spin–orbit coupling brings. The real moments on neptunium, and their order, may be quite different, or they may vanish.", "r²SCAN puts the filled 5f levels of neptunium too high and the empty ones too low, so the real gap may be much wider than r²SCAN's.", "r²SCAN+rVV10 can choose the wrong magnetic order, or give one to a crystal that really has none."], "caution": "Some of these results are doubtful; see the notes after them.", "values": {"electron_mass_mₑ": 4.1, "electron_masses_by_direction_mₑ": {"along b": 1.9, "along a": 5.0, "normal to the ab plane": "over 50"}, "electron_density_of_states_mass_mₑ": 5.4, "effective_density_of_conduction_states_at_300_K_per_cm3": 3.1e+20, "conduction_bottom_at": "near k = (0, 0.61, 0.01)", "distance_to_the_next_conduction_band_of_its_spin_eV": 0.06, "distance_to_the_conduction_bottom_of_the_other_spin_eV": 1.03, "hole_mass_mₑ": 6.6, "hole_masses_by_direction_mₑ": {"at 7° from a": 4.3, "along b": 5.9, "at 7° from the normal to the ab plane": 19}, "hole_density_of_states_mass_mₑ": 3.7, "effective_density_of_valence_states_at_300_K_per_cm3": 1.8e+20, "valence_top_at": "zone-boundary point k = (1, 0, −0.5)", "distance_to_the_next_valence_band_of_its_spin_eV": 0.04, "distance_to_the_valence_top_of_the_other_spin_eV": 0.62}, "structure": {"cell": {"a": 14.125, "b": 8.204, "c": 9.04, "beta": 123.07}, "sites": [["Rb", "2a", 0, 0, 0], ["K", "2a", 0.2752, 0, 0.7954], ["K", "2a", 0.6394, 0, 0.9022], ["Np", "2a", 0.6392, 0, 0.4023], ["Np", "4b", 0.3896, 0.2496, 0.4026], ["S", "2a", 0.3835, 0, 0.5839], ["S", "2a", 0.4074, 0, 0.2122], ["S", "2a", 0.8692, 0, 0.5858], ["S", "2a", 0.8945, 0, 0.2234], ["S", "4b", 0.1157, 0.2814, 0.5882], ["S", "4b", 0.1647, 0.2837, 0.2185]], "relaxed_in": "r²SCAN+rVV10", "starting_structure": "a calculated one from the Alexandria database"}, "ground_state": {"method": "r²SCAN+rVV10", "program": "dft", "energy_above_hull_meV_per_atom": 119, "magnetic_order": "ferromagnetic", "kind_of_order_is_decided_in_this_method": false}, "notes_on_the_results": {"notes": ["Electrons, whose edge lies at a point near k = (0, 0.61, 0.01): 1.91 mₑ along b, 4.97 along a and 190 normal to the ab plane, with a harmonic mean of 4.10. Their density-of-states mass, that of one band with both spins which would hold as many carriers as all their valleys do, is 5.36 mₑ. At the edge's own wavevector, the next band of its spin lies 0.30 eV higher. Among the states within 0.1 eV of the edge, that vertical distance falls to about 0.06 eV. The other spin's edge lies about 1.03 eV higher.", "The gap of these bands, 0.60 eV, is well under HSE06's, 1.39, so their edges may be other states than the real ones, or have other shapes.", "The remaining notes are on the crystal's structure and ground state.", "The crystal's relaxation began in space group R3m with 14 atoms in the primitive cell, and didn't keep that symmetry.", "The magnetic order is undecided, since an order that lay near or below parallel spins in rougher runs has no final run on this structure."], "on_the_method": {"known_error": "We have no test on magnets or on bands as narrow as its electrons' and holes', whose masses depend strongly on the functional, and whose real carriers often hop as small polarons."}}, "run_times": {"this_property": ["r²SCAN+rVV10 single point with band energies, 6 runs (14 atoms, 80 k-points, spin-polarised): from 7.4 min (bands at 63 k-points) to 29 min (bands at 284 k-points) on 16 vCPUs, summing to 2.1 h.", "BoltzTraP2, band interpolation and Boltzmann transport (14 atoms, 10 bands, 573 irreducible k-points): 8 s on 4 vCPUs (AMD EPYC).", "Together these used 33 vCPU-hours."]}}